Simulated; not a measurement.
{"material": "rutile TiO₂ with 5 Sn for Ti in 8 formula units, with its cations in a quasi-random order, stress-free", "wanted": "its energy against competing phases", "series": ["rutile TiO₂ with 5 M for Ti in 8 formula units, with its cations in a quasi-random order, stress-free: M changes", "rutile TiO₂ with n times 1 Sn for Ti, with its cations in a quasi-random order, stress-free: the share changes"], "method": "Plane-wave PAW DFT in VASP 6.6.1 (a patched build, r10), at 0 K and without spin, in a neutral periodic cell, Ti₃Sn₅O₁₆. It has a cutoff of 600 eV, mostly the GW potentials, a correction for Pulay stress, and 16 k-points, moved a quarter of a step off Γ. Its cations' order is the one in that cell whose pair correlations are nearest to a random alloy's. The learned potential PET-MAD searched for distortions from 34 shaken starts, and PBEsol relaxed its lowest minimum. As the cell repeats, its remaining Ti atoms form endless rows of sites under 4.7 Å apart. Each functional relaxed the atoms and the lattice itself, and went on downhill wherever a vibration at Γ was unstable, alone or with a strain, whose stiffness was taken from the learned potential. So only distortions with this cell's period were tried. Each other phase has its own search and relaxations, in a cell and on a k-mesh of its own. The α-PbO₂-type and brookite cells had no test of their vibrations in DFT. HSE06's energies are for the r²SCAN+rVV10 structures, as PBEsol's on a fine k-mesh plus the hybrid's change from it on a coarse one.", "definitions": "A formula unit is that of the undoped host, TiO₂, with its share of any added or missing atoms. Energies have no zero-point or thermal part, and no surfaces. A cell's framework is the bonds of the cations on Ti's sites, up to 1.3 times each one's mean length. The cell counts as its phase while it keeps most of the ideal framework's bonds, gains few others, and keeps roughly its shape, so it may be tilted, distorted, or rebuilt around a dopant. Coordinations are Hoppe's effective ones. Other compounds of these elements, which weren't tried, may lie lower.", "known_errors": ["Against measurements, where the first method is judged by marks that were set beforehand.", "The enthalpy from undoped rutile to anatase, brookite and α-PbO₂-type TiO₂, in r²SCAN+rVV10, PBEsol, the LDA and HSE06: 3 changes are off by 169%, 287%, 240% and 305% of their mean size (mark 50%); the sign is right in 0, 0, 0 and 0 of 3 (mark 100%). That misses.", "No energy of splitting has a check against measurements.", "Every method here puts undoped anatase, brookite and α-PbO₂-type TiO₂ below rutile, though all three are measured to lie above it.", "In four cases, finer k-meshes moved these energies by up to 1.5 meV per formula unit (6% of that difference), and HSE06's by up to 4 meV (1% of that one).", "A doped cell is one arrangement, and not an average over them. So the arrangement, and the cell's shape, can decide the sign of a change, and of a trend with the share.", "The learned potential slightly favours polar forms. Of the first 135 cells that were searched again from another seed, two ended lower, by 1 and 4 meV per formula unit. "], "a_formula_unit_could_split_into": {"rutile TiO₂": 0.375, "rutile SnO₂": 0.625}, "the anatase phase's energy over the rutile one's, in meV per formula unit": {"r²SCAN+rVV10": 168.6, "PBEsol": 86.7, "LDA": 125.6, "HSE06": 68.3, "methods_agree_on_the_sign": "yes"}, "the α-PbO₂-type phase's energy over the rutile one's, in meV per formula unit": {"r²SCAN+rVV10": -6.8, "PBEsol": -4.7, "LDA": -13.2, "HSE06": 11.8, "methods_agree_on_the_sign": "no"}, "the brookite phase's energy over the rutile one's, in meV per formula unit": {"r²SCAN+rVV10": 111.5, "PBEsol": 79.8, "LDA": 93.5, "HSE06": 81.0, "methods_agree_on_the_sign": "yes"}, "its energy over the compounds into which it could split, in meV per formula unit": {"r²SCAN+rVV10": 79.4, "PBEsol": 81.4, "LDA": 88.2, "HSE06": 79.2, "methods_agree_on_the_sign": "yes"}, "changes": {"from": "rutile TiO₂, stress-free", "the anatase phase's energy over the rutile one's, in meV per formula unit": {"r²SCAN+rVV10": 172.9, "PBEsol": 149.5, "LDA": 160.2, "HSE06": 159.6, "methods_agree_on_the_sign": "yes"}, "the α-PbO₂-type phase's energy over the rutile one's, in meV per formula unit": {"r²SCAN+rVV10": 19.8, "PBEsol": 17.7, "LDA": 15.3, "HSE06": 18.0, "methods_agree_on_the_sign": "yes"}, "the brookite phase's energy over the rutile one's, in meV per formula unit": {"r²SCAN+rVV10": 127.2, "PBEsol": 121.1, "LDA": 124.9, "HSE06": 121.8, "methods_agree_on_the_sign": "yes"}}, "each_phase_in_r²SCAN+rVV10": {"rutile": {"space_group": "Imm2", "a_b_c_A": [4.694, 4.694, 3.11], "volume_per_formula_unit_A3": 34.27, "mean_bond_A_and_coordination": {"Sn": [2.053, 6.0], "Ti": [1.965, 5.8]}, "framework's_bonds": {"ideal": 48, "lost": 0, "new": 0}, "largest_shift_from_an_ideal_site_A": 0.13, "HSE06_gap_eV": 3.7}, "anatase": {"space_group": "P2", "a_b_c_A": [3.895, 3.895, 10.099], "volume_per_formula_unit_A3": 38.3, "mean_bond_A_and_coordination": {"Ti": [1.962, 5.9], "Sn": [2.05, 6.0]}, "framework's_bonds": {"ideal": 48, "lost": 0, "new": 0}, "largest_shift_from_an_ideal_site_A": 0.13, "HSE06_gap_eV": 4.65}, "α-PbO₂-type": {"space_group": "P1", "a_b_c_A": [4.664, 5.667, 5.089], "volume_per_formula_unit_A3": 33.62, "mean_bond_A_and_coordination": {"Sn": [2.052, 5.9], "Ti": [1.954, 5.5]}, "framework's_bonds": {"ideal": 48, "lost": 0, "new": 0}, "largest_shift_from_an_ideal_site_A": 0.15, "HSE06_gap_eV": 4.44}, "brookite": {"space_group": "P1", "a_b_c_A": [9.462, 5.612, 5.354], "volume_per_formula_unit_A3": 35.54, "mean_bond_A_and_coordination": {"Sn": [2.052, 6.0], "Ti": [1.964, 5.9]}, "framework's_bonds": {"ideal": 48, "lost": 0, "new": 0}, "largest_shift_from_an_ideal_site_A": 0.17, "HSE06_gap_eV": 4.28}, "rutile TiO₂": {"space_group": "P4_2/mnm", "a_b_c_A": [4.584, 4.584, 2.951], "volume_per_formula_unit_A3": 31.0, "mean_bond_A_and_coordination": {"Ti": [1.954, 6.0]}, "framework's_bonds": {"ideal": 48, "lost": 0, "new": 0}, "largest_shift_from_an_ideal_site_A": 0.0, "HSE06_gap_eV": 3.4}, "rutile SnO₂": {"space_group": "P4_2/mnm", "a_b_c_A": [4.747, 4.747, 3.201], "volume_per_formula_unit_A3": 36.07, "mean_bond_A_and_coordination": {"Sn": [2.061, 6.0]}, "framework's_bonds": {"ideal": 48, "lost": 0, "new": 0}, "largest_shift_from_an_ideal_site_A": 0.01, "HSE06_gap_eV": 2.91}}, "run_times": ["a search with the learned potential PET-MAD, 6 runs (24 atoms): 52 to 80 s each on 16 vCPUs (AMD EPYC, Intel Xeon).", "PBEsol relaxation in VASP, 14 runs (24 atoms): 62 to 585 s each on 16 vCPUs (AMD EPYC, Intel Xeon).", "PBEsol forces on displaced atoms in VASP, 16 runs (24 atoms): 512 to 1,885 s each on 16 vCPUs (AMD EPYC, Intel Xeon).", "r²SCAN+rVV10 relaxation in VASP, 8 runs (24 atoms): 346 to 1,492 s each on 16 vCPUs (AMD EPYC).", "PBEsol permittivity and Born charges by perturbation theory in VASP, 5 runs (24 atoms): 872 to 1,705 s each on 16 vCPUs (AMD EPYC, Intel Xeon).", "r²SCAN+rVV10 forces on displaced atoms in VASP, 13 runs (24 atoms): 471 to 2,230 s each on 16 vCPUs (AMD EPYC, Intel Xeon).", "r²SCAN+rVV10 relaxation under constant forces in VASP, 5 runs (24 atoms): 1,098 to 1,472 s each on 16 vCPUs (AMD EPYC, Intel Xeon).", "r²SCAN+rVV10 levels on a fine mesh in VASP (24 atoms): 493 s on 16 vCPUs (AMD EPYC).", "PBEsol relaxation under constant forces in VASP, 2 runs (24 atoms): 269 to 283 s each on 16 vCPUs (AMD EPYC, Intel Xeon).", "PBEsol levels on a fine mesh in VASP, 7 runs (24 atoms): 205 to 317 s each on 16 vCPUs (AMD EPYC, Intel Xeon).", "LDA relaxation in VASP, 6 runs (24 atoms): 104 to 877 s each on 16 vCPUs (AMD EPYC, Intel Xeon).", "LDA forces on displaced atoms in VASP, 6 runs (24 atoms): 88 to 988 s each on 16 vCPUs (AMD EPYC, Intel Xeon).", "LDA permittivity and Born charges by perturbation theory in VASP (24 atoms): 1,382 s on 16 vCPUs (AMD EPYC).", "LDA relaxation under constant forces in VASP, 2 runs (24 atoms): 477 to 750 s each on 16 vCPUs (AMD EPYC).", "LDA levels on a fine mesh in VASP (24 atoms): 323 s on 16 vCPUs (Intel Xeon).", "HSE06 single point in VASP, 6 runs (24 atoms): 624 to 926 s each on 32 vCPUs (AMD EPYC, Intel Xeon).", "dielectric-dependent hybrid single point in VASP (24 atoms): 852 s on 32 vCPUs (AMD EPYC)."]}